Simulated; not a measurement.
{"formula": "Mg2Ti3O8", "space_group": "P6_3mc", "property": "point defect", "of": {"defect": "interstitial Ti"}, "method": {"name": "HSE06 supercell at one k-point, with the atoms held where r²SCAN left them after a search in PBEsol, and corrected for its size", "program": "VASP 6.6.1, with our DFT code for the band gap and the permittivities, and pydefect 0.10.1 for the correction"}, "notes": ["Charges from +4 to +2 were calculated, in a supercell of 78 atoms whose images lie 10.2 Å apart. There, at one mean-value k-point, away from Γ, VASP relaxed eight defect structures with PBEsol, and then, with r²SCAN, the best at each charge that the defect held. A relaxation stops, often at its first step in the second functional, once it is predicted to gain under 4 meV more in the first or 8 meV in the second, and that gain is counted. One that runs out of steps may have up to 50 meV left. The size correction (after Kumagai and Oba) uses a static permittivity of 8 to 83 by axis.", "Where Ti has a partly filled d or f shell, its levels are less sure, since its structures and spins come from semilocal functionals, and a hybrid too can misplace such a shell.", "Each charge's spin was chosen at a k-point that splits degenerate levels, and in PBEsol unless another came close there, so a higher one may be the true one. Only its likeliest places were calculated, so a lower one may have been missed. Only the nearest neighbours are listed, so longer bonds may be left out.", "In such a compound of Ti, HSE06's gap may be too wide as well as too narrow, and the levels' depths err with it.", "The remaining notes are on the crystal's structure and ground state.", "In a wide-gap oxide of Ti, V, Nb, Ta, Mo or W, the gap in r²SCAN is typically 0 to 15% below the measured edge of absorption, by our tests."], "caution": "Some of these results are doubtful; see the notes after them.", "values": {"host_band_gap_eV": 4.39, "stable_charges": null, "transition_levels": [{"charges": "+4/+3", "above_valence_band_eV": null, "below_conduction_band_eV": null}, {"charges": "+3/+1", "above_valence_band_eV": null, "below_conduction_band_eV": null}, {"charges": "+1/0", "above_valence_band_eV": null, "below_conduction_band_eV": null}]}, "structure": {"cell": {"a": 5.915, "c": 9.341}, "sites": [["Mg", "2b", "1/3", "2/3", 0], ["Mg", "2b", "1/3", "2/3", 0.3931], ["Ti", "6c", 0.1628, 0.8372, 0.6726], ["O", "2a", 0, 0, 0.0649], ["O", "2b", "1/3", "2/3", 0.7856], ["O", "6c", 0.1634, 0.8366, 0.2713], ["O", "6c", 0.4811, 0.5189, 0.5503]], "relaxed_in": "r²SCAN", "starting_structure": "a calculated one from the Materials Project"}, "ground_state": {"method": "r²SCAN", "program": "our DFT code", "energy_above_hull_meV_per_atom": 48, "magnetic_order": "none"}, "notes_on_the_results": {"notes": ["VASP then ran HSE06 on three of the defect's structures and on the perfect cell, with the atoms held. Those are the states that were stable in r²SCAN or might become so, with any other spin that lay lowest in PBEsol but that neither of the two could hold, and the hybrid hasn't tested any other charge. The valence-band top is the perfect cell's highest level, moved by r²SCAN's step from its k-point to the true top, and the gap of 4.4 eV is HSE06's by our DFT code.", "The study in r²SCAN has these doubts. An electron traps itself beside it by 0.38 eV, and in the perfect crystal by 0.52 eV, so the defect hardly binds it, and the energy and levels at a charge of +3 aren't counted. Whether a charge more negative than +1 is stable isn't known, since that turns on an energy that this method can't give. The hybrid ran only on its structures, so a level beside a charge of +3 isn't settled here either.", "As the Fermi level rises through the gap, the defect's charge seems to go from +4 to +3, then +1, then 0. (+4/+3) isn't settled: at a charge of +3, the study in r²SCAN, with self-interaction taken out, traps its electron, and the hybrid binds it less than that study does, and by under 0.6 eV if at all, on a structure from that study. Whatever that state's energy, the charges +4 and +2 cross 4.22 eV above the valence-band top and 0.18 eV below the conduction-band bottom. (+3/+1) isn't settled: at a charge of +3, the study in r²SCAN, with self-interaction taken out, traps its electron, and the hybrid binds it less than that study does, and by under 0.6 eV if at all, on a structure from that study. (+1/0) isn't settled: at a charge of +1, its electron might trap itself in so polar a crystal, and no distortion that would trap it was calculated. It isn't known whether the defect can turn negative.", "Counting from the valence-band top, the study from r²SCAN's energies, in the same gap, has (+4/+3) at 4.01 eV; (+3/+2) at 4.07 eV; (+2/+1) not settled; (+1/0) not settled. That study's energy at a charge of +3 isn't plain r²SCAN's, whose self-interaction tends to spread a carrier. The trapped electron's energy is taken from its orbital, as calculated in the same structure without that carrier. Not all of that study's levels are settled.", "At a charge of +4, it has 6 O at 1.91 to 2.18 Å, and one Mg atom has moved 1.1 Å away from it. At a charge of +2, it has 6 O at 1.94 to 2.18 Å, and one Mg atom has moved 1.1 Å away from it.", "At a charge of +2, HSE06 leaves a force of 0.7 eV/Å, net of any in the perfect cell, on an atom, so that state might gain up to some tenths of an eV by relaxing. With self-interaction taken out, the study in r²SCAN traps an electron 0.38 eV from the conduction-band bottom, at a charge of +3. Methods can differ by half an eV or more on such a carrier, even on one structure.", "These further numbers aren't settled. A state at a charge of +3 isn't counted, since a carrier is bound less than in r²SCAN with its self-interaction taken out. If it is counted, then by HSE06's own states, at +4, +3 and +2, (+4/+3) lies 0.26 eV below the conduction-band bottom, and (+3/+2) lies 0.09 eV below the conduction-band bottom.", "The remaining notes are on the crystal's structure and ground state.", "Learned potentials relaxed some other structures of this formula and put them higher, and DFT didn't calculate them, so one may still be lower."], "on_the_method": {"known_error": "This sort of defect wasn't checked systematically, but donors' levels deeper than 0.1 eV were 0.3 eV from measured ones on average, and anion vacancies' 0.5 eV."}}, "run_times": {"this_property": ["Our DFT code, r²SCAN single point (26 atoms, 48 k-points): 7 s on 4 vCPUs (Intel Xeon 6975P-C).", "Our DFT code, HSE06 single point with band energies (26 atoms, 32 k-points, bands at 1 k-point): 62 s on 16 vCPUs (AMD EPYC).", "Our DFT code, r²SCAN single point with band energies (26 atoms, 75 k-points, bands at 4 k-points): 15 s on 4 vCPUs (Intel Xeon 6975P-C).", "Our DFT code, r²SCAN DFPT Γ-point phonons, permittivity and Born charges with their ground state (26 atoms, 48 k-points, further k-points of its own for the field's response): 72 s on 16 vCPUs (AMD EPYC).", "pydefect, finite-size charge corrections, 21 runs: 2 to 4 s each on 4 vCPUs, summing to 52 s.", "Its runs, timed or not, include those on the perfect crystal, and the semilocal search for the defect's structures."]}}